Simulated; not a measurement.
{"formula": "Ag(BF4)3", "space_group": "R3c", "property": "orbital make-up of the electronic states", "method": {"name": "r²SCAN, with Löwdin's projections of the states", "program": "our DFT code", "known_error": "In our tests on 61 crystals, our DFT code and VASP agreed within 0.05 eV on a centre and 1 point on a share nine times in ten, but another choice of orbitals often changes a share by 10 to 60% of itself, and typically moves a centre by 0.1 eV, or by 0.3 for an early metal's d and 0.7 for a metal's p."}, "notes": ["Our DFT code projects the states on free atoms' orbitals, made orthogonal by Löwdin's method, and our own script averages over energy, so counts and shares are approximate.", "A shell's centre is the mean energy of the middle 80% of its filled states, over all its element's atoms, and its marks are the means around their 10% and 90% points. Its count includes its share of the bonds, so a formally empty shell has one too.", "What a shell has below the lowest energy that is counted, as in the 2s bands of N, O and F, is left out, so its count can be short.", "Energies are from the valence-band top, and states are counted down to −12 eV. A shell may have gaps between its marks, so its centre is a mean and needn't be a level. Weight in a distant band can pull a mark far out, and the centre too.", "The shares of the highest filled and the lowest empty state are means over any states that are degenerate with them. Those within 0.3 eV can differ, since a flatter band nearby can outweigh that state.", "The rest of the states lies in shells that aren't named, such as most elements' outer s, or in no orbital, as between the atoms. Most metals' empty p shells aren't projected on, so their neighbours' counts and shares take in part of that weight.", "The remaining notes are on the crystal's structure and ground state.", "r²SCAN can choose the wrong magnetic order, or give one to a crystal that really has none."], "caution": "The crystal's structure or ground state is in some doubt; see the notes after the results.", "structure": {"cell": {"a": 7.968, "c": 23.137}, "sites": [["Ag", "6a", 0, 0, 0], ["B", "18b", 0.006, 0.2843, 0.1119], ["F", "18b", 0.0612, 0.2268, 0.4415], ["F", "18b", 0.0677, 0.5181, 0.4451], ["F", "18b", 0.0707, 0.2364, 0.0586], ["F", "18b", 0.0846, 0.2443, 0.1577]], "relaxed_in": "r²SCAN", "starting_structure": "a calculated one from the Alexandria database"}, "values": {"filled_shells": {"Ag 4d": {"electrons_per_atom": 9.0, "centre_eV": -3.14, "lower_mark_eV": -5.7, "upper_mark_eV": -1.0}, "B 2p": {"electrons_per_atom": 0.8, "centre_eV": -4.28, "lower_mark_eV": -5.8, "upper_mark_eV": -2.1}, "F 2p": {"electrons_per_atom": 5.5, "centre_eV": -2.29, "lower_mark_eV": -5.4, "upper_mark_eV": -0.3}}, "shares_within_0.3_eV_of_the_valence_band_top_percent": {"F 2p": 98, "Ag 4d": 1}, "shares_within_0.3_eV_of_the_conduction_band_bottom_percent": {"F 2p": 53, "Ag 4d": 45, "the rest": 2}, "shares_of_the_highest_filled_state_percent": {"F 2p": 99, "Ag 4d": 1}, "shares_of_the_lowest_empty_state_percent": {"F 2p": 52, "Ag 4d": 45, "the rest": 2}, "other_spins_edge_below_the_valence_band_top_eV": 0.07, "other_spins_edge_above_the_conduction_band_bottom_eV": 7.15, "top_and_bottom_have_opposite_spins": false}, "ground_state": {"method": "r²SCAN", "program": "our DFT code", "energy_above_hull_meV_per_atom": 55, "magnetic_order": "ferromagnetic"}, "notes_on_the_results": {"notes": ["The remaining notes are on the crystal's structure and ground state.", "Without a U, the gap in r²SCAN of a compound with moments on an open d shell can be several times too narrow."]}, "run_times": {"this_property": ["Our DFT code, r²SCAN single point with density of states (32 atoms, 5×5×5 k-mesh, 9×9×9 k-mesh for the density of states, spin-polarised): 3.1 min on 16 vCPUs (AMD EPYC)."]}}